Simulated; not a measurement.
{"formula": "In3AlP4", "space_group": "P-43m", "property": "refractive index and optical absorption", "method": {"name": "r²SCAN by independent particles, moved to HSE06's gap, without excitons, local fields, phonons or spin–orbit coupling", "program": "dft", "known_error": "In our tests on 54 crystals with direct gaps over 1.2 eV, it missed the refractive index measured below the gap by 3% on average, while Abbe numbers were about a quarter too high, and absorption near the edge was often only half the measured."}, "notes": ["The onsets share the error of HSE06's gap. In our tests on 150 semiconductors to which it gave 1 to 4 eV, HSE06 missed the measured gap by 0.3 eV on average, and was up to about 1 eV too narrow in ionic ones.", "The remaining notes are on the crystal's structure and ground state.", "The gap in r²SCAN is typically 20 to 30% too narrow, by our tests."], "caution": "Some of these results are doubtful; see the notes after them.", "structure": {"cell": {"a": 5.793}, "sites": [["In", "3c", 0, 0.5, 0.5], ["Al", "1a", 0, 0, 0], ["P", "4e", 0.2385, 0.2385, 0.2385]], "relaxed_in": "r²SCAN", "starting_structure": "a calculated one from the Alexandria database"}, "values": {"refractive_index_at_long_wavelengths": 2.93, "electronic_permittivity": 8.56, "refractive_index_at_589_nm": 3.36, "abbe_number": null, "onset_of_direct_absorption_at_1_per_μm_eV": 2.04, "onset_above_band_gap_eV": 0.03, "onset_of_direct_absorption_at_10_per_μm_eV": 3.05, "direct_absorption_at_589_nm_per_μm": 2.0, "efficiency_of_an_ideal_solar_cell_0.5_μm_thick_by_direct_absorption_percent": 21.1}, "ground_state": {"method": "r²SCAN", "program": "dft", "energy_above_hull_meV_per_atom": 9, "magnetic_order": "none"}, "notes_on_the_results": {"notes": ["Every transition is moved up by 0.32 eV, which makes the least direct gap 2.01 eV, as in HSE06. That is also its band gap.", "The transition across r²SCAN's least direct gap, at Γ, is allowed: its Kane energy 2|p|²/m is 13 eV, as a mean over polarisations. That is summed over the 3 transitions within about 0.03 eV of the lowest.", "Up to 9 eV, the mean ε₂, smoothed, has a peak of 27 at 4.8 eV.", "Light of 589 nm lies above the direct gap, so the index there is the real part of a complex one, which we haven't tested and which can change fast with the wavelength. The index rises by 0.2611 from 656 to 486 nm, for an Abbe number of 9.0, which doesn't count, since the crystal absorbs at or near those wavelengths.", "Sunlight (AM1.5G) offers 14.3 mA/cm² above the band gap of 2.01 eV, of which a film 500 nm thick on a mirror, with no reflection at its front, absorbs 13.4. With only the radiative loss of a perfect absorber with that gap, a film's efficiency would be 21.1%."]}, "run_times": {"this_property": ["HSE06 single point with band energies (8 atoms, 54 k-points, bands at 1 k-point): 11 s on 16 vCPUs (AMD EPYC).", "r²SCAN single point with independent-particle optics, 2 runs (8 atoms, 5×5×5 k-mesh): 13 s (1 k-point for the optics, 15 empty bands) and 37 s (37 empty bands) on 4 vCPUs.", "Together these used 6.3 vCPU-minutes."]}}